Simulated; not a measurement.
{"material": "amorphous Ti₀.₆Ge₀.₄O₂ on GaN", "family": "amorphous insulators on GaN and silicon carbide", "design": {"channel": "GaN", "host": "Ti", "guest": "Ge", "share": 0.4, "nitrogen": 0}, "what": "one periodic stack of amorphous Ti₀.₆Ge₀.₄O₂ and GaN(0001), with two interfaces", "formula": "Ga120Ti23Ge15H18N120O85", "method": "Quenched from the melt with the learned potential PET-MAD, and partly relaxed in r²SCAN with the channel's inner planes held. The barriers use this stack's line-up, HSE06 edges for the channel, and dielectric-dependent PBE0 edges for the vibrating glass. The channel is two mirrored halves, whose backs are capped with hydrogen and face each other across a gap.", "check_against_measurements": {"summary": "Barriers for holes were compared with 18 photoemission values from three groups, mostly of simple oxides on GaN. A change of insulator within one group's values was 0.63 eV off, against 1.03 eV for predicting no change, but among the metal oxides alone it was hardly better than predicting no change. Barriers for electrons failed the same check (1.6 eV off, no better than no change), and oxynitrides, the interface's own dipole and the other properties are unchecked.", "properties": {"barrier for holes": {"bar": "missed, with an error in a change of 0.63 eV, where 0.5 was allowed and predicting no change gives 1.03", "least_change_taken_as_resolved": "0.65 eV"}}, "failed": {"barrier for electrons": "an error in a change of 1.63 eV, against a bar of 0.50 and 1.60 for predicting no change"}}, "known_limit": "Against 12 measured cases on GaN and SiC, ten of this method's conduction edges were within about 0.8 eV, as often high as low. MgO's was about 3 eV too low, and that of an oxide of Al and Ti 1.5 eV too high. So a change in the barrier for electrons between insulators was no better than predicting none.", "caveats": ["By our own rule, a cell is partly crystallised if its cations' strongest Bragg peak is over half a perfect crystal's. Glassy ones have 0.15 to 0.4 of it, and some lie between.", "The hybrid's gaps of these glasses can miss those of real films by about 2 eV either way. Silica's is 9.9 eV against a measured 8.9 (Afanas'ev and Stesmans, 2000), and MgO's barriers on GaN are 2.3 eV for holes and 0.1 for electrons, against a measured 1.2 and 2.8 (Supardan and colleagues, 2019)."], "against_photoemission": "This very pair wasn't compared. In the check's TiO₂ on GaN, the insulator's conduction edge over the channel's valence edge is 0.53 eV above one group's measured value, and the barrier for holes is 0.34 eV above one group's measured value. This design may miss by another amount.", "quench_ps": 13.8, "partly_crystallised": false, "strongest_bragg_peak_of_the_cations": 0.282, "barriers_ev": {"electrons": 1.571, "holes": 1.199}, "r2scan_gap_at_one_k_point_ev": 2.397, "largest_force_left_ev_angstrom": 0.088, "structure_from_learned_potential": {"lattice_angstrom": [[9.567, 5.524, 0.0], [-9.567, 5.524, 0.0], [0.0, 0.0, 48.478]], "sites_fractional": [["Ga", 0.0061, 0.5004, 0.58], ["Ga", 0.1687, 0.8399, 0.5802], ["Ga", 0.9976, 0.9973, 0.5761], ["Ga", 0.1616, 0.3251, 0.5778], ["Ga", 0.3361, 0.6652, 0.5809], ["Ga", 0.3376, 0.1715, 0.5807], ["Ga", 0.5023, 0.4985, 0.5758], ["Ga", 0.6666, 0.8351, 0.5757], ["Ga", 0.4999, 0.005, 0.5786], ["Ga", 0.6697, 0.3364, 0.5789], ["Ga", 0.8321, 0.6687, 0.5788], ["Ga", 0.831, 0.1668, 0.5772], ["N", 0.1717, 0.6715, 0.5677], ["N", 0.3329, 0.0037, 0.5657], ["N", 0.1683, 0.1632, 0.5653], ["N", 0.3304, 0.4965, 0.5662], ["N", 0.4967, 0.8344, 0.5663], ["N", 0.5036, 0.3333, 0.5646], ["N", 0.6675, 0.6679, 0.5638], ["N", 0.8326, 0.0021, 0.5639], ["N", 0.6669, 0.1699, 0.5649], ["N", 0.8394, 0.5034, 0.5669], ["N", 0.9994, 0.8308, 0.5653], ["N", 0.9992, 0.3329, 0.565], ["Ga", 0.1676, 0.6678, 0.5263], ["Ga", 0.3329, 0.0008, 0.5257], ["Ga", 0.168, 0.1664, 0.5251], ["Ga", 0.3326, 0.4999, 0.5254], ["Ga", 0.4985, 0.8334, 0.5255], ["Ga", 0.5002, 0.3323, 0.5249], ["Ga", 0.6674, 0.6668, 0.5243], ["Ga", 0.8334, 0.0007, 0.5242], ["Ga", 0.6664, 0.1672, 0.525], ["Ga", 0.8343, 0.5003, 0.5259], ["Ga", 0.0002, 0.8324, 0.5252], ["Ga", 0.9998, 0.3335, 0.525], ["N", 0.0, 0.5, 0.512], ["N", 0.1667, 0.8333, 0.512], ["N", 0.0, 0.0, 0.512], ["N", 0.1667, 0.3333, 0.512], ["N", 0.3333, 0.6667, 0.512], ["N", 0.3333, 0.1667, 0.512], ["N", 0.5, 0.5, 0.512], ["N", 0.6667, 0.8333, 0.512], ["N", 0.5, 0.0, 0.512], ["N", 0.6667, 0.3333, 0.512], ["N", 0.8333, 0.6667, 0.512], ["N", 0.8333, 0.1667, 0.512], ["Ga", 0.0, 0.5, 0.4716], ["Ga", 0.1667, 0.8333, 0.4716], ["Ga", 0.0, 0.0, 0.4716], ["Ga", 0.1667, 0.3333, 0.4716], ["Ga", 0.3333, 0.6667, 0.4716], ["Ga", 0.3333, 0.1667, 0.4716], ["Ga", 0.5, 0.5, 0.4716], ["Ga", 0.6667, 0.8333, 0.4716], ["Ga", 0.5, 0.0, 0.4716], ["Ga", 0.6667, 0.3333, 0.4716], ["Ga", 0.8333, 0.6667, 0.4716], ["Ga", 0.8333, 0.1667, 0.4716], ["N", 0.1667, 0.6667, 0.4584], ["N", 0.3333, 1.0, 0.4584], ["N", 0.1667, 0.1667, 0.4584], ["N", 0.3333, 0.5, 0.4584], ["N", 0.5, 0.8333, 0.4584], ["N", 0.5, 0.3333, 0.4584], ["N", 0.6667, 0.6667, 0.4584], ["N", 0.8333, 1.0, 0.4584], ["N", 0.6667, 0.1667, 0.4584], ["N", 0.8333, 0.5, 0.4584], ["N", 0.0, 0.8333, 0.4584], ["N", 1.0, 0.3333, 0.4584], ["Ga", 0.1667, 0.6667, 0.418], ["Ga", 0.3333, 1.0, 0.418], ["Ga", 0.1667, 0.1667, 0.418], ["Ga", 0.3333, 0.5, 0.418], ["Ga", 0.5, 0.8333, 0.418], ["Ga", 0.5, 0.3333, 0.418], ["Ga", 0.6667, 0.6667, 0.418], ["Ga", 0.8333, 1.0, 0.418], ["Ga", 0.6667, 0.1667, 0.418], ["Ga", 0.8333, 0.5, 0.418], ["Ga", 0.0, 0.8333, 0.418], ["Ga", 1.0, 0.3333, 0.418], ["N", 0.0, 0.5, 0.4048], ["N", 0.1667, 0.8333, 0.4048], ["N", 0.0, 0.0, 0.4048], ["N", 0.1667, 0.3333, 0.4048], ["N", 0.3333, 0.6667, 0.4048], ["N", 0.3333, 0.1667, 0.4048], ["N", 0.5, 0.5, 0.4048], ["N", 0.6667, 0.8333, 0.4048], ["N", 0.5, 0.0, 0.4048], ["N", 0.6667, 0.3333, 0.4048], ["N", 0.8333, 0.6667, 0.4048], ["N", 0.8333, 0.1667, 0.4048], ["Ga", 0.0, 0.5, 0.3645], ["Ga", 0.1667, 0.8333, 0.3645], ["Ga", 0.0, 0.0, 0.3645], ["Ga", 0.1667, 0.3333, 0.3645], ["Ga", 0.3333, 0.6667, 0.3645], ["Ga", 0.3333, 0.1667, 0.3645], ["Ga", 0.5, 0.5, 0.3645], ["Ga", 0.6667, 0.8333, 0.3645], ["Ga", 0.5, 0.0, 0.3645], ["Ga", 0.6667, 0.3333, 0.3645], ["Ga", 0.8333, 0.6667, 0.3645], ["Ga", 0.8333, 0.1667, 0.3645], ["N", 0.1667, 0.6667, 0.3513], ["N", 0.3333, 1.0, 0.3513], ["N", 0.1667, 0.1667, 0.3513], ["N", 0.3333, 0.5, 0.3513], ["N", 0.5, 0.8333, 0.3513], ["N", 0.5, 0.3333, 0.3513], ["N", 0.6667, 0.6667, 0.3513], ["N", 0.8333, 1.0, 0.3513], ["N", 0.6667, 0.1667, 0.3513], ["N", 0.8333, 0.5, 0.3513], ["N", 0.0, 0.8333, 0.3513], ["N", 1.0, 0.3333, 0.3513], ["H", 0.3333, 1.0, 0.3302], ["H", 0.1667, 0.1667, 0.3302], ["H", 0.3333, 0.5, 0.3302], ["H", 0.5, 0.8333, 0.3302], ["H", 0.6667, 0.6667, 0.3302], ["H", 0.6667, 0.1667, 0.3302], ["H", 0.8333, 0.5, 0.3302], ["H", 0.0, 0.8333, 0.3302], ["H", 1.0, 0.3333, 0.3302], ["Ga", 0.9977, 0.4994, 0.0013], ["Ga", 0.167, 0.8318, 0.0004], ["Ga", 0.0004, 0.0046, 0.0004], ["Ga", 0.1667, 0.3347, 0.9987], ["Ga", 0.332, 0.6652, 0.9999], ["Ga", 0.3307, 0.171, 0.0012], ["Ga", 0.5069, 0.4962, 0.9998], ["Ga", 0.662, 0.8312, 0.0007], ["Ga", 0.4982, 0.0001, 0.0], ["Ga", 0.6656, 0.3291, 0.0028], ["Ga", 0.8397, 0.6761, 0.0011], ["Ga", 0.8315, 0.1671, 0.0002], ["N", 0.1647, 0.6646, 0.014], ["N", 0.3316, 0.0031, 0.0129], ["N", 0.1639, 0.1705, 0.014], ["N", 0.3391, 0.4984, 0.0117], ["N", 0.496, 0.8324, 0.0133], ["N", 0.5025, 0.3331, 0.0145], ["N", 0.6671, 0.6656, 0.0137], ["N", 0.8304, 0.9991, 0.0127], ["N", 0.6653, 0.163, 0.0144], ["N", 0.8326, 0.5033, 0.0128], ["N", 0.0041, 0.8399, 0.0143], ["N", 0.9995, 0.3335, 0.0138], ["Ga", 0.1666, 0.6666, 0.0538], ["Ga", 0.3331, 0.0004, 0.0533], ["Ga", 0.166, 0.1674, 0.0537], ["Ga", 0.334, 0.4993, 0.0528], ["Ga", 0.4993, 0.8331, 0.0534], ["Ga", 0.5001, 0.3337, 0.0543], ["Ga", 0.6665, 0.6663, 0.0537], ["Ga", 0.8332, 1.0, 0.0533], ["Ga", 0.6666, 0.1654, 0.0541], ["Ga", 0.8338, 0.5011, 0.0537], ["Ga", 0.001, 0.8347, 0.0539], ["Ga", 0.0003, 0.3331, 0.0536], ["N", 0.0, 0.5, 0.0668], ["N", 0.1667, 0.8333, 0.0668], ["N", 0.0, 0.0, 0.0668], ["N", 0.1667, 0.3333, 0.0668], ["N", 0.3333, 0.6667, 0.0668], ["N", 0.3333, 0.1667, 0.0668], ["N", 0.5, 0.5, 0.0668], ["N", 0.6667, 0.8333, 0.0668], ["N", 0.5, 0.0, 0.0668], ["N", 0.6667, 0.3333, 0.0668], ["N", 0.8333, 0.6667, 0.0668], ["N", 0.8333, 0.1667, 0.0668], ["Ga", 0.0, 0.5, 0.1071], ["Ga", 0.1667, 0.8333, 0.1071], ["Ga", 0.0, 0.0, 0.1071], ["Ga", 0.1667, 0.3333, 0.1071], ["Ga", 0.3333, 0.6667, 0.1071], ["Ga", 0.3333, 0.1667, 0.1071], ["Ga", 0.5, 0.5, 0.1071], ["Ga", 0.6667, 0.8333, 0.1071], ["Ga", 0.5, 0.0, 0.1071], ["Ga", 0.6667, 0.3333, 0.1071], ["Ga", 0.8333, 0.6667, 0.1071], ["Ga", 0.8333, 0.1667, 0.1071], ["N", 0.1667, 0.6667, 0.1204], ["N", 0.3333, 1.0, 0.1204], ["N", 0.1667, 0.1667, 0.1204], ["N", 0.3333, 0.5, 0.1204], ["N", 0.5, 0.8333, 0.1204], ["N", 0.5, 0.3333, 0.1204], ["N", 0.6667, 0.6667, 0.1204], ["N", 0.8333, 1.0, 0.1204], ["N", 0.6667, 0.1667, 0.1204], ["N", 0.8333, 0.5, 0.1204], ["N", 0.0, 0.8333, 0.1204], ["N", 1.0, 0.3333, 0.1204], ["Ga", 0.1667, 0.6667, 0.1607], ["Ga", 0.3333, 1.0, 0.1607], ["Ga", 0.1667, 0.1667, 0.1607], ["Ga", 0.3333, 0.5, 0.1607], ["Ga", 0.5, 0.8333, 0.1607], ["Ga", 0.5, 0.3333, 0.1607], ["Ga", 0.6667, 0.6667, 0.1607], ["Ga", 0.8333, 1.0, 0.1607], ["Ga", 0.6667, 0.1667, 0.1607], ["Ga", 0.8333, 0.5, 0.1607], ["Ga", 0.0, 0.8333, 0.1607], ["Ga", 1.0, 0.3333, 0.1607], ["N", 0.0, 0.5, 0.1739], ["N", 0.1667, 0.8333, 0.1739], ["N", 0.0, 0.0, 0.1739], ["N", 0.1667, 0.3333, 0.1739], ["N", 0.3333, 0.6667, 0.1739], ["N", 0.3333, 0.1667, 0.1739], ["N", 0.5, 0.5, 0.1739], ["N", 0.6667, 0.8333, 0.1739], ["N", 0.5, 0.0, 0.1739], ["N", 0.6667, 0.3333, 0.1739], ["N", 0.8333, 0.6667, 0.1739], ["N", 0.8333, 0.1667, 0.1739], ["Ga", 0.0, 0.5, 0.2143], ["Ga", 0.1667, 0.8333, 0.2143], ["Ga", 0.0, 0.0, 0.2143], ["Ga", 0.1667, 0.3333, 0.2143], ["Ga", 0.3333, 0.6667, 0.2143], ["Ga", 0.3333, 0.1667, 0.2143], ["Ga", 0.5, 0.5, 0.2143], ["Ga", 0.6667, 0.8333, 0.2143], ["Ga", 0.5, 0.0, 0.2143], ["Ga", 0.6667, 0.3333, 0.2143], ["Ga", 0.8333, 0.6667, 0.2143], ["Ga", 0.8333, 0.1667, 0.2143], ["N", 0.1667, 0.6667, 0.2275], ["N", 0.3333, 1.0, 0.2275], ["N", 0.1667, 0.1667, 0.2275], ["N", 0.3333, 0.5, 0.2275], ["N", 0.5, 0.8333, 0.2275], ["N", 0.5, 0.3333, 0.2275], ["N", 0.6667, 0.6667, 0.2275], ["N", 0.8333, 1.0, 0.2275], ["N", 0.6667, 0.1667, 0.2275], ["N", 0.8333, 0.5, 0.2275], ["N", 0.0, 0.8333, 0.2275], ["N", 1.0, 0.3333, 0.2275], ["H", 0.3333, 1.0, 0.2485], ["H", 0.1667, 0.1667, 0.2485], ["H", 0.3333, 0.5, 0.2485], ["H", 0.5, 0.8333, 0.2485], ["H", 0.6667, 0.6667, 0.2485], ["H", 0.6667, 0.1667, 0.2485], ["H", 0.8333, 0.5, 0.2485], ["H", 0.0, 0.8333, 0.2485], ["H", 1.0, 0.3333, 0.2485], ["Ti", 0.7982, 0.1465, 0.651], ["O", 0.9742, 0.8376, 0.6636], ["O", 0.6617, 0.2998, 0.9649], ["O", 0.1299, 0.2855, 0.6155], ["Ti", 0.7881, 0.8213, 0.6355], ["O", 0.1351, 0.346, 0.9609], ["O", 0.439, 0.7372, 0.7665], ["O", 0.7681, 0.4151, 0.9217], ["O", 0.8304, 0.1784, 0.9622], ["O", 0.7935, 0.7559, 0.8071], ["O", 0.693, 0.6911, 0.9134], ["Ge", 0.4645, 0.5894, 0.6358], ["O", 0.2183, 0.9902, 0.7801], ["O", 0.8847, 0.0083, 0.9134], ["Ti", 0.673, 0.5697, 0.8113], ["O", 0.0776, 0.3016, 0.7139], ["Ge", 0.1646, 0.6803, 0.6923], ["O", 0.3709, 0.2171, 0.6173], ["Ti", 0.1403, 0.4488, 0.6411], ["O", 0.2649, 0.0331, 0.9318], ["O", 0.66, 0.1741, 0.662], ["O", 0.1695, 0.7834, 0.8762], ["O", 0.2658, 0.0607, 0.8364], ["Ge", 0.0195, 0.1287, 0.6364], ["O", 0.3271, 0.6145, 0.8666], ["Ge", 0.6156, 0.3863, 0.9391], ["O", 0.8118, 0.7504, 0.7129], ["O", 0.565, 0.7638, 0.7148], ["O", 0.3484, 0.2722, 0.7513], ["O", 0.4791, 0.9933, 0.9629], ["Ti", 0.1745, 0.9351, 0.6514], ["O", 0.6247, 0.6674, 0.6553], ["Ge", 0.4081, 0.6735, 0.7328], ["O", 0.5311, 0.3596, 0.6584], ["O", 0.0238, 0.0303, 0.9622], ["Ti", 0.2421, 0.3008, 0.723], ["O", 0.3247, 0.4423, 0.6525], ["O", 0.6764, 0.3573, 0.6176], ["O", 0.144, 0.5425, 0.6715], ["Ti", 0.8259, 0.8404, 0.8924], ["O", 0.8133, 0.1575, 0.615], ["O", 0.0928, 0.1126, 0.74], ["O", 0.2914, 0.3586, 0.853], ["Ti", 0.9855, 0.1609, 0.9327], ["O", 0.5305, 0.4974, 0.8369], ["O", 0.8171, 0.0271, 0.7095], ["Ti", 0.0468, 0.3785, 0.7821], ["O", 0.7142, 0.8772, 0.871], ["O", 0.7392, 0.9831, 0.8163], ["O", 0.8113, 0.6773, 0.6172], ["Ti", 0.3369, 0.2667, 0.6552], ["O", 0.7554, 0.4642, 0.8165], ["Ge", 0.6996, 0.6995, 0.9486], ["O", 0.6328, 0.7936, 0.9638], ["O", 0.1512, 0.546, 0.9138], ["Ti", 0.8549, 0.4026, 0.8367], ["O", 0.3108, 0.2741, 0.6932], ["Ti", 0.8312, 0.9234, 0.7944], ["Ti", 0.5226, 0.1758, 0.639], ["Ge", 0.3062, 0.6728, 0.7916], ["O", 0.3475, 0.2587, 0.9679], ["O", 0.012, 0.6641, 0.7074], ["O", 0.36, 0.0931, 0.6605], ["O", 0.8609, 0.7364, 0.9639], ["Ti", 0.365, 0.2577, 0.8395], ["O", 0.759, 0.2558, 0.8599], ["Ti", 0.2536, 0.6876, 0.8897], ["O", 0.2843, 0.706, 0.718], ["O", 0.1701, 0.3192, 0.7749], ["O", 0.3477, 0.6352, 0.6199], ["O", 0.5035, 0.046, 0.6154], ["Ge", 0.3935, 0.5455, 0.8415], ["O", 0.145, 0.1077, 0.6542], ["Ge", 0.621, 0.8899, 0.8431], ["O", 0.9679, 0.3658, 0.8155], ["Ti", 0.178, 0.1281, 0.7758], ["O", 0.2193, 0.8256, 0.6714], ["O", 0.5331, 0.9778, 0.8538], ["O", 0.0488, 0.4911, 0.6168], ["O", 0.8873, 0.7689, 0.8647], ["O", 0.3768, 0.8196, 0.9127], ["Ge", 0.1512, 0.5043, 0.9478], ["O", 0.3571, 0.4954, 0.7368], ["Ge", 0.7428, 0.8562, 0.7228], ["O", 0.7885, 0.9109, 0.7573], ["O", 0.5209, 0.7251, 0.8289], ["Ge", 0.014, 0.7251, 0.8577], ["O", 0.9349, 0.2865, 0.9185], ["O", 0.7962, 0.5548, 0.669], ["O", 0.4684, 0.3197, 0.9184], ["Ti", 0.227, 0.9162, 0.8133], ["O", 0.9819, 0.4767, 0.9618], ["Ti", 0.6806, 0.5014, 0.6396], ["O", 0.1693, 0.8795, 0.6172], ["O", 0.1634, 0.2141, 0.9182], ["Ge", 0.9005, 0.7053, 0.6888], ["Ge", 0.3016, 0.21, 0.9334], ["O", 0.6643, 0.8261, 0.6136], ["O", 0.2948, 0.6398, 0.9634], ["Ti", 0.9502, 0.1575, 0.7332], ["Ti", 0.4107, 0.9788, 0.9296], ["O", 0.5464, 0.1107, 0.9083], ["O", 0.5294, 0.5095, 0.6135], ["O", 0.9611, 0.9801, 0.6136], ["O", 0.5995, 0.5167, 0.9608], ["O", 0.5026, 0.2422, 0.8585], ["O", 0.9947, 0.265, 0.6566], ["O", 0.3127, 0.5267, 0.8074], ["O", 0.9813, 0.8331, 0.9136], ["O", 0.5676, 0.5254, 0.78], ["O", 0.1369, 0.8064, 0.9634], ["O", 0.3197, 0.8142, 0.8096], ["Ti", 0.5817, 0.1451, 0.8704], ["Ti", 0.0568, 0.8912, 0.945], ["O", 0.8402, 0.9991, 0.6542], ["O", 0.0581, 0.7794, 0.8233], ["O", 0.1432, 0.5676, 0.775], ["O", 0.9527, 0.5454, 0.8597], ["Ti", 0.3818, 0.415, 0.7752], ["Ge", 0.8368, 0.3238, 0.9423], ["O", 0.342, 0.2726, 0.8015], ["O", 0.9081, 0.2499, 0.7594], ["O", 0.0175, 0.0514, 0.7958]]}, "structure_after_r2scan": {"lattice_angstrom": [[9.567, 5.524, 0.0], [-9.567, 5.524, 0.0], [0.0, 0.0, 48.478]], "sites_fractional": [["Ga", 0.0053, 0.4997, 0.5798], ["Ga", 0.1678, 0.8393, 0.5803], ["Ga", 0.9973, 0.9971, 0.5767], ["Ga", 0.1607, 0.3243, 0.5778], ["Ga", 0.335, 0.6631, 0.581], ["Ga", 0.338, 0.1701, 0.5799], ["Ga", 0.5012, 0.4981, 0.5757], ["Ga", 0.6666, 0.8348, 0.5757], ["Ga", 0.4989, 0.0028, 0.5786], ["Ga", 0.6686, 0.3358, 0.5784], ["Ga", 0.8312, 0.6685, 0.579], ["Ga", 0.8309, 0.1666, 0.5768], ["N", 0.1715, 0.6712, 0.5677], ["N", 0.3325, 0.0016, 0.5655], ["N", 0.1679, 0.1624, 0.5653], ["N", 0.3295, 0.4955, 0.5659], ["N", 0.4959, 0.8325, 0.5663], ["N", 0.5033, 0.3338, 0.5642], ["N", 0.6667, 0.6675, 0.5639], ["N", 0.8327, 0.0017, 0.5638], ["N", 0.6656, 0.1689, 0.5649], ["N", 0.8388, 0.5035, 0.5669], ["N", 0.9987, 0.8307, 0.5654], ["N", 0.999, 0.3328, 0.5647], ["Ga", 0.1678, 0.668, 0.5264], ["Ga", 0.3329, 0.0004, 0.5256], ["Ga", 0.1677, 0.1662, 0.5252], ["Ga", 0.3324, 0.4997, 0.5254], ["Ga", 0.4984, 0.8332, 0.5255], ["Ga", 0.5002, 0.3325, 0.5247], ["Ga", 0.6674, 0.6668, 0.5244], ["Ga", 0.8335, 0.0007, 0.5243], ["Ga", 0.6662, 0.1671, 0.525], ["Ga", 0.8344, 0.5006, 0.5259], ["Ga", 0.0, 0.8325, 0.5253], ["Ga", 0.9999, 0.3336, 0.5249], ["N", 0.0, 0.5, 0.512], ["N", 0.1667, 0.8333, 0.512], ["N", 0.0, 0.0, 0.512], ["N", 0.1667, 0.3333, 0.512], ["N", 0.3333, 0.6667, 0.512], ["N", 0.3333, 0.1667, 0.512], ["N", 0.5, 0.5, 0.512], ["N", 0.6667, 0.8333, 0.512], ["N", 0.5, 0.0, 0.512], ["N", 0.6667, 0.3333, 0.512], ["N", 0.8333, 0.6667, 0.512], ["N", 0.8333, 0.1667, 0.512], ["Ga", 0.0, 0.5, 0.4716], ["Ga", 0.1667, 0.8333, 0.4716], ["Ga", 0.0, 0.0, 0.4716], ["Ga", 0.1667, 0.3333, 0.4716], ["Ga", 0.3333, 0.6667, 0.4716], ["Ga", 0.3333, 0.1667, 0.4716], ["Ga", 0.5, 0.5, 0.4716], ["Ga", 0.6667, 0.8333, 0.4716], ["Ga", 0.5, 0.0, 0.4716], ["Ga", 0.6667, 0.3333, 0.4716], ["Ga", 0.8333, 0.6667, 0.4716], ["Ga", 0.8333, 0.1667, 0.4716], ["N", 0.1667, 0.6667, 0.4584], ["N", 0.3333, 1.0, 0.4584], ["N", 0.1667, 0.1667, 0.4584], ["N", 0.3333, 0.5, 0.4584], ["N", 0.5, 0.8333, 0.4584], ["N", 0.5, 0.3333, 0.4584], ["N", 0.6667, 0.6667, 0.4584], ["N", 0.8333, 1.0, 0.4584], ["N", 0.6667, 0.1667, 0.4584], ["N", 0.8333, 0.5, 0.4584], ["N", 0.0, 0.8333, 0.4584], ["N", 1.0, 0.3333, 0.4584], ["Ga", 0.1667, 0.6667, 0.418], ["Ga", 0.3333, 1.0, 0.418], ["Ga", 0.1667, 0.1667, 0.418], ["Ga", 0.3333, 0.5, 0.418], ["Ga", 0.5, 0.8333, 0.418], ["Ga", 0.5, 0.3333, 0.418], ["Ga", 0.6667, 0.6667, 0.418], ["Ga", 0.8333, 1.0, 0.418], ["Ga", 0.6667, 0.1667, 0.418], ["Ga", 0.8333, 0.5, 0.418], ["Ga", 0.0, 0.8333, 0.418], ["Ga", 1.0, 0.3333, 0.418], ["N", 0.0, 0.5, 0.4048], ["N", 0.1667, 0.8333, 0.4048], ["N", 0.0, 0.0, 0.4048], ["N", 0.1667, 0.3333, 0.4048], ["N", 0.3333, 0.6667, 0.4048], ["N", 0.3333, 0.1667, 0.4048], ["N", 0.5, 0.5, 0.4048], ["N", 0.6667, 0.8333, 0.4048], ["N", 0.5, 0.0, 0.4048], ["N", 0.6667, 0.3333, 0.4048], ["N", 0.8333, 0.6667, 0.4048], ["N", 0.8333, 0.1667, 0.4048], ["Ga", 0.0, 0.5, 0.3645], ["Ga", 0.1667, 0.8333, 0.3645], ["Ga", 0.0, 0.0, 0.3645], ["Ga", 0.1667, 0.3333, 0.3645], ["Ga", 0.3333, 0.6667, 0.3645], ["Ga", 0.3333, 0.1667, 0.3645], ["Ga", 0.5, 0.5, 0.3645], ["Ga", 0.6667, 0.8333, 0.3645], ["Ga", 0.5, 0.0, 0.3645], ["Ga", 0.6667, 0.3333, 0.3645], ["Ga", 0.8333, 0.6667, 0.3645], ["Ga", 0.8333, 0.1667, 0.3645], ["N", 0.1667, 0.6667, 0.3513], ["N", 0.3333, 1.0, 0.3513], ["N", 0.1667, 0.1667, 0.3513], ["N", 0.3333, 0.5, 0.3513], ["N", 0.5, 0.8333, 0.3513], ["N", 0.5, 0.3333, 0.3513], ["N", 0.6667, 0.6667, 0.3513], ["N", 0.8333, 1.0, 0.3513], ["N", 0.6667, 0.1667, 0.3513], ["N", 0.8333, 0.5, 0.3513], ["N", 0.0, 0.8333, 0.3513], ["N", 1.0, 0.3333, 0.3513], ["H", 0.3333, 1.0, 0.3302], ["H", 0.1667, 0.1667, 0.3302], ["H", 0.3333, 0.5, 0.3302], ["H", 0.5, 0.8333, 0.3302], ["H", 0.6667, 0.6667, 0.3302], ["H", 0.6667, 0.1667, 0.3302], ["H", 0.8333, 0.5, 0.3302], ["H", 0.0, 0.8333, 0.3302], ["H", 1.0, 0.3333, 0.3302], ["Ga", 0.9977, 0.4983, 0.0012], ["Ga", 0.1671, 0.8311, 0.0001], ["Ga", 0.002, 0.0041, 0.0003], ["Ga", 0.1666, 0.3339, 0.9991], ["Ga", 0.3328, 0.6651, 0.9996], ["Ga", 0.3315, 0.1702, 0.0011], ["Ga", 0.5072, 0.496, 0.9999], ["Ga", 0.662, 0.8301, 0.0003], ["Ga", 0.4976, 0.9988, 0.9994], ["Ga", 0.6654, 0.3281, 0.0027], ["Ga", 0.8396, 0.6756, 0.0009], ["Ga", 0.8317, 0.1658, 0.0005], ["N", 0.165, 0.6641, 0.0137], ["N", 0.3318, 0.0021, 0.0127], ["N", 0.1654, 0.1703, 0.014], ["N", 0.3391, 0.4982, 0.0118], ["N", 0.4967, 0.832, 0.0131], ["N", 0.5026, 0.3327, 0.0145], ["N", 0.6676, 0.6651, 0.0137], ["N", 0.8311, 0.9978, 0.0125], ["N", 0.6648, 0.1617, 0.0142], ["N", 0.8327, 0.5025, 0.0126], ["N", 0.0044, 0.8389, 0.0141], ["N", 0.9997, 0.3331, 0.0139], ["Ga", 0.1666, 0.6666, 0.0536], ["Ga", 0.3331, 0.0003, 0.0532], ["Ga", 0.1662, 0.1674, 0.0537], ["Ga", 0.3341, 0.4995, 0.0528], ["Ga", 0.4994, 0.8332, 0.0533], ["Ga", 0.5001, 0.3336, 0.0542], ["Ga", 0.6666, 0.6663, 0.0537], ["Ga", 0.8332, 0.9997, 0.0532], ["Ga", 0.6662, 0.165, 0.054], ["Ga", 0.8337, 0.501, 0.0536], ["Ga", 0.0011, 0.8347, 0.0538], ["Ga", 0.0003, 0.3331, 0.0537], ["N", 0.0, 0.5, 0.0668], ["N", 0.1667, 0.8333, 0.0668], ["N", 0.0, 0.0, 0.0668], ["N", 0.1667, 0.3333, 0.0668], ["N", 0.3333, 0.6667, 0.0668], ["N", 0.3333, 0.1667, 0.0668], ["N", 0.5, 0.5, 0.0668], ["N", 0.6667, 0.8333, 0.0668], ["N", 0.5, 0.0, 0.0668], ["N", 0.6667, 0.3333, 0.0668], ["N", 0.8333, 0.6667, 0.0668], ["N", 0.8333, 0.1667, 0.0668], ["Ga", 0.0, 0.5, 0.1071], ["Ga", 0.1667, 0.8333, 0.1071], ["Ga", 0.0, 0.0, 0.1071], ["Ga", 0.1667, 0.3333, 0.1071], ["Ga", 0.3333, 0.6667, 0.1071], ["Ga", 0.3333, 0.1667, 0.1071], ["Ga", 0.5, 0.5, 0.1071], ["Ga", 0.6667, 0.8333, 0.1071], ["Ga", 0.5, 0.0, 0.1071], ["Ga", 0.6667, 0.3333, 0.1071], ["Ga", 0.8333, 0.6667, 0.1071], ["Ga", 0.8333, 0.1667, 0.1071], ["N", 0.1667, 0.6667, 0.1204], ["N", 0.3333, 1.0, 0.1204], ["N", 0.1667, 0.1667, 0.1204], ["N", 0.3333, 0.5, 0.1204], ["N", 0.5, 0.8333, 0.1204], ["N", 0.5, 0.3333, 0.1204], ["N", 0.6667, 0.6667, 0.1204], ["N", 0.8333, 1.0, 0.1204], ["N", 0.6667, 0.1667, 0.1204], ["N", 0.8333, 0.5, 0.1204], ["N", 0.0, 0.8333, 0.1204], ["N", 1.0, 0.3333, 0.1204], ["Ga", 0.1667, 0.6667, 0.1607], ["Ga", 0.3333, 1.0, 0.1607], ["Ga", 0.1667, 0.1667, 0.1607], ["Ga", 0.3333, 0.5, 0.1607], ["Ga", 0.5, 0.8333, 0.1607], ["Ga", 0.5, 0.3333, 0.1607], ["Ga", 0.6667, 0.6667, 0.1607], ["Ga", 0.8333, 1.0, 0.1607], ["Ga", 0.6667, 0.1667, 0.1607], ["Ga", 0.8333, 0.5, 0.1607], ["Ga", 0.0, 0.8333, 0.1607], ["Ga", 1.0, 0.3333, 0.1607], ["N", 0.0, 0.5, 0.1739], ["N", 0.1667, 0.8333, 0.1739], ["N", 0.0, 0.0, 0.1739], ["N", 0.1667, 0.3333, 0.1739], ["N", 0.3333, 0.6667, 0.1739], ["N", 0.3333, 0.1667, 0.1739], ["N", 0.5, 0.5, 0.1739], ["N", 0.6667, 0.8333, 0.1739], ["N", 0.5, 0.0, 0.1739], ["N", 0.6667, 0.3333, 0.1739], ["N", 0.8333, 0.6667, 0.1739], ["N", 0.8333, 0.1667, 0.1739], ["Ga", 0.0, 0.5, 0.2143], ["Ga", 0.1667, 0.8333, 0.2143], ["Ga", 0.0, 0.0, 0.2143], ["Ga", 0.1667, 0.3333, 0.2143], ["Ga", 0.3333, 0.6667, 0.2143], ["Ga", 0.3333, 0.1667, 0.2143], ["Ga", 0.5, 0.5, 0.2143], ["Ga", 0.6667, 0.8333, 0.2143], ["Ga", 0.5, 0.0, 0.2143], ["Ga", 0.6667, 0.3333, 0.2143], ["Ga", 0.8333, 0.6667, 0.2143], ["Ga", 0.8333, 0.1667, 0.2143], ["N", 0.1667, 0.6667, 0.2275], ["N", 0.3333, 1.0, 0.2275], ["N", 0.1667, 0.1667, 0.2275], ["N", 0.3333, 0.5, 0.2275], ["N", 0.5, 0.8333, 0.2275], ["N", 0.5, 0.3333, 0.2275], ["N", 0.6667, 0.6667, 0.2275], ["N", 0.8333, 1.0, 0.2275], ["N", 0.6667, 0.1667, 0.2275], ["N", 0.8333, 0.5, 0.2275], ["N", 0.0, 0.8333, 0.2275], ["N", 1.0, 0.3333, 0.2275], ["H", 0.3333, 1.0, 0.2485], ["H", 0.1667, 0.1667, 0.2485], ["H", 0.3333, 0.5, 0.2485], ["H", 0.5, 0.8333, 0.2485], ["H", 0.6667, 0.6667, 0.2485], ["H", 0.6667, 0.1667, 0.2485], ["H", 0.8333, 0.5, 0.2485], ["H", 0.0, 0.8333, 0.2485], ["H", 1.0, 0.3333, 0.2485], ["Ti", 0.7925, 0.1484, 0.6503], ["O", 0.9688, 0.8343, 0.6639], ["O", 0.6611, 0.295, 0.9649], ["O", 0.1252, 0.2842, 0.615], ["Ti", 0.7819, 0.821, 0.6362], ["O", 0.1382, 0.3441, 0.9611], ["O", 0.4214, 0.7297, 0.767], ["O", 0.7678, 0.4084, 0.9215], ["O", 0.8323, 0.1757, 0.9626], ["O", 0.7727, 0.7081, 0.8075], ["O", 0.6937, 0.6895, 0.9129], ["Ge", 0.4553, 0.5771, 0.6367], ["O", 0.2091, 0.9747, 0.7805], ["O", 0.893, 0.0049, 0.9158], ["Ti", 0.6482, 0.5228, 0.8078], ["O", 0.0513, 0.2805, 0.7151], ["Ge", 0.1601, 0.6768, 0.692], ["O", 0.3766, 0.2047, 0.6164], ["Ti", 0.1362, 0.4457, 0.6407], ["O", 0.2613, 0.0263, 0.9296], ["O", 0.6571, 0.1778, 0.6605], ["O", 0.1357, 0.7458, 0.8739], ["O", 0.2497, 0.0385, 0.8377], ["Ge", 0.0155, 0.1293, 0.6366], ["O", 0.2916, 0.5914, 0.8632], ["Ge", 0.6158, 0.3812, 0.939], ["O", 0.8018, 0.733, 0.7129], ["O", 0.5459, 0.7246, 0.716], ["O", 0.3155, 0.2512, 0.7538], ["O", 0.4712, 0.9817, 0.9625], ["Ti", 0.1668, 0.9315, 0.6515], ["O", 0.6184, 0.6659, 0.6549], ["Ge", 0.3896, 0.656, 0.7342], ["O", 0.5254, 0.3595, 0.6582], ["O", 0.0294, 0.031, 0.9624], ["Ti", 0.2151, 0.2852, 0.7262], ["O", 0.3169, 0.4324, 0.6535], ["O", 0.6734, 0.3555, 0.6169], ["O", 0.1425, 0.541, 0.6711], ["Ti", 0.8287, 0.846, 0.8932], ["O", 0.8137, 0.1588, 0.6144], ["O", 0.0657, 0.0951, 0.7424], ["O", 0.2839, 0.3443, 0.856], ["Ti", 0.994, 0.1628, 0.9335], ["O", 0.5048, 0.455, 0.8326], ["O", 0.7909, 0.9975, 0.7121], ["Ti", 0.0185, 0.3582, 0.783], ["O", 0.7182, 0.8976, 0.8749], ["O", 0.7149, 0.9417, 0.8167], ["O", 0.8056, 0.6762, 0.617], ["Ti", 0.3335, 0.2585, 0.6612], ["O", 0.716, 0.4031, 0.8101], ["Ge", 0.698, 0.6954, 0.9481], ["O", 0.6292, 0.7874, 0.9636], ["O", 0.1461, 0.5338, 0.9138], ["Ti", 0.8242, 0.3794, 0.8357], ["O", 0.3018, 0.2685, 0.6972], ["Ti", 0.808, 0.8787, 0.7961], ["Ti", 0.5095, 0.1703, 0.637], ["Ge", 0.2876, 0.6548, 0.7918], ["O", 0.3523, 0.2499, 0.967], ["O", 0.0055, 0.6553, 0.7067], ["O", 0.3542, 0.0919, 0.662], ["O", 0.8599, 0.7368, 0.9638], ["Ti", 0.3499, 0.2367, 0.8413], ["O", 0.7452, 0.2319, 0.8593], ["Ti", 0.2356, 0.6713, 0.8883], ["O", 0.2791, 0.7017, 0.7177], ["O", 0.1388, 0.2955, 0.7793], ["O", 0.3411, 0.6236, 0.6196], ["O", 0.5002, 0.0367, 0.6155], ["Ge", 0.3813, 0.5247, 0.8431], ["O", 0.1422, 0.1088, 0.6543], ["Ge", 0.6124, 0.8714, 0.8465], ["O", 0.9568, 0.3608, 0.8175], ["Ti", 0.1547, 0.1039, 0.7782], ["O", 0.2142, 0.823, 0.6713], ["O", 0.5154, 0.9546, 0.8538], ["O", 0.0458, 0.4903, 0.6165], ["O", 0.8976, 0.8022, 0.8627], ["O", 0.3618, 0.8111, 0.91], ["Ge", 0.1519, 0.5018, 0.948], ["O", 0.3214, 0.4754, 0.7407], ["Ge", 0.7228, 0.8262, 0.7246], ["O", 0.7612, 0.8662, 0.7596], ["O", 0.5317, 0.6943, 0.8391], ["Ge", 0.9869, 0.7148, 0.8555], ["O", 0.9345, 0.2797, 0.9187], ["O", 0.7936, 0.5503, 0.6676], ["O", 0.4707, 0.3148, 0.9175], ["Ti", 0.2151, 0.8989, 0.8136], ["O", 0.9819, 0.4729, 0.9617], ["Ti", 0.6766, 0.4977, 0.6386], ["O", 0.1648, 0.8781, 0.6173], ["O", 0.169, 0.2157, 0.9179], ["Ge", 0.8946, 0.6973, 0.6883], ["Ge", 0.3043, 0.204, 0.9327], ["O", 0.6649, 0.8302, 0.6134], ["O", 0.2956, 0.639, 0.963], ["Ti", 0.9235, 0.136, 0.7347], ["Ti", 0.4027, 0.9669, 0.9291], ["O", 0.5413, 0.0993, 0.9084], ["O", 0.5232, 0.5039, 0.6134], ["O", 0.9596, 0.9803, 0.614], ["O", 0.6006, 0.513, 0.9602], ["O", 0.4911, 0.2226, 0.8583], ["O", 0.9907, 0.2647, 0.6564], ["O", 0.3189, 0.5225, 0.8074], ["O", 0.9775, 0.8181, 0.9133], ["O", 0.5438, 0.4955, 0.7769], ["O", 0.138, 0.8071, 0.9629], ["O", 0.306, 0.7931, 0.8113], ["Ti", 0.5693, 0.1236, 0.8705], ["Ti", 0.053, 0.8863, 0.9443], ["O", 0.8362, 1.0, 0.6543], ["O", 0.0427, 0.7616, 0.8212], ["O", 0.1271, 0.5476, 0.7753], ["O", 0.8809, 0.5335, 0.8564], ["Ti", 0.3565, 0.3945, 0.7789], ["Ge", 0.8368, 0.3186, 0.9424], ["O", 0.3106, 0.2446, 0.8034], ["O", 0.8792, 0.2267, 0.7608], ["O", 0.9921, 0.012, 0.7972]]}, "definitions": "The barrier for holes is the channel's valence edge less the insulator's, and that for electrons is the insulator's conduction edge less the channel's. By our own rule, the glass's valence edge passes over one filled level for every 20 anions, which in oxides usually puts it 0.2 to 0.7 eV under the highest, and with nitrogen can put it further. Its conduction edge passes over up to as many empty levels that are spread over fewer than ten atoms.", "run_times": ["r²SCAN and HSE06 on the channel's crystal (4 atoms): 11 s on 16 vCPUs (Intel Xeon).", "melt, quench and vibrations of the glass with PET-MAD, 6 runs (105 atoms): 1,888 to 2,292 s each on 4 vCPUs (AMD EPYC).", "r²SCAN relaxation of the glass in the DFT code, 6 runs (105 atoms): 163 to 594 s each on 16 vCPUs (AMD EPYC, Intel Xeon).", "levels of the glass in the DFT code, once with HSE06 and twice with dielectric-dependent PBE0, 6 runs (105 atoms): 386 to 1,176 s each on 16 vCPUs (AMD EPYC, Intel Xeon).", "melt and quench of the insulator on the channel with PET-MAD, 10 runs (291 atoms): 1,417 to 1,939 s each on 16 vCPUs (AMD EPYC).", "r²SCAN relaxation of the stack in the DFT code, 10 runs (381 atoms): 364 to 1,526 s each on 16 vCPUs (AMD EPYC, Intel Xeon)."]}